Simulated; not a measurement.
{"formula": "Na2AgYCl6", "space_group": "R3", "property": "spin–orbit splittings at the band edges", "method": {"name": "r²SCAN with spin–orbit coupling", "program": "dft", "known_error": "In our tests on 11 semiconductors with no atom heavier than tellurium, r²SCAN's split-off energies were typically 5% under the measured ones (in Carrier and Wei, arXiv:cond-mat/0403409), while its gaps are usually too narrow, and its spin splittings have had only one test against measurement (Sakano et al., arXiv:1205.3005)."}, "notes": ["The bands, and so the gap, were made self-consistent with spin–orbit coupling, with no atom moved.", "Coordinates of k are in the reciprocal axes of the conventional cell.", "The remaining notes are on the crystal's structure and ground state.", "r²SCAN+rVV10 puts Cu's and Ag's filled d levels too high, so such a compound's gap is typically 1 to 2 eV too narrow, and can close."], "structure": {"cell": {"a": 6.863, "c": 18.383}, "sites": [["Na", "3a", 0, 0, 0], ["Na", "3a", 0, 0, 0.4916], ["Ag", "3a", 0, 0, 0.2015], ["Y", "3a", 0, 0, 0.6909], ["Cl", "9b", 0.0337, 0.3417, 0.765], ["Cl", "9b", 0.0345, 0.6706, 0.266]], "relaxed_in": "r²SCAN+rVV10", "starting_structure": "a calculated one from the Alexandria database"}, "values": {"r²SCAN_gap_without_the_coupling_eV": 4.19, "r²SCAN_gap_with_the_coupling_eV": 4.15, "valence_top_at": "near k = (0, 0, 1)", "conduction_bottom_at": "zone-boundary point k = (0, 0.5, 1)", "valence_spin_splitting_meV": 15, "conduction_spin_splitting_meV": 0, "conduction_spin_splitting_coefficient_α_eV_Å": "under 0.05"}, "ground_state": {"method": "r²SCAN+rVV10", "program": "dft", "energy_above_hull_meV_per_atom": 13, "magnetic_order": "none"}, "notes_on_the_results": {"notes": ["Without the coupling, neither edge is a threefold level that lies clear of the other bands, so no split-off energy is given.", "Spins at the valence edge: the band's two branches lie 15 meV apart. The edge lies 0.171 Å⁻¹ from the zone-boundary point k = (0, 0, 1.5), where time reversal makes them meet, and 44 meV higher than the band there. That is more than the splitting, so the edge has been moved by something else, and no linear coefficient describes it. Close to that point the band's branches part by 2αk, with α of 0.51 eV Å along [0 0 1] and next to nothing across it, which doesn't count as the edge's.", "Spins at the conduction edge: the band's two branches lie within 1 meV of each other. Near the zone-boundary point k = (0, 0.5, 1) they have no splitting that is linear in k, or one with a coefficient under 0.05 eV Å. The fit gives about 0.021, which is too small to be resolved here."]}, "run_times": {"this_property": ["r²SCAN single point, 2 runs (10 atoms): 10 s (50 k-points) and 50 s (196 k-points) on 4 vCPUs (Intel Xeon).", "r²SCAN single point with band energies, 2 runs (10 atoms, 50 k-points): 20 s (bands at 21 k-points) and 28 s (bands at 42 k-points) on 4 vCPUs (Intel Xeon).", "r²SCAN+SOC single point with band energies (10 atoms, 50 k-points, with a search for the band edges over many further k-points): 28 s on 16 vCPUs (Intel Xeon).", "Together these used 15 vCPU-minutes."]}}